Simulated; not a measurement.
{"formula": "Ca2Rh3Ga", "space_group": "R-3m", "property": "plasma frequency and Fermi velocity", "method": {"name": "r²SCAN", "program": "The DFT code and BoltzTraP2 26.3.1", "known_error": "In our tests on 28 metals, its plasma frequencies missed the measured ones by 13% in the median and were mostly too high, most of all in the magnets Fe and FeSn, at 1.7 and 2.6 times the measured."}, "notes": ["BoltzTraP2 interpolated the bands from 580 irreducible k-points. The sums over the Fermi surface are at 300 K, without spin–orbit coupling. The plasma frequency is Drude's, unscreened. All electrons are taken to have one mean free path λ, which isn't calculated. Correlations that make electrons heavier are left out."], "structure": {"cell": {"a": 5.512, "c": 12.097}, "sites": [["Ca", "6c", 0, 0, 0.373], ["Rh", "9d", 0.5, 0, 0.5], ["Ga", "3a", 0, 0, 0]], "relaxed_in": "r²SCAN", "starting_structure": "a calculated one from the Alexandria database"}, "values": {"plasma_frequency_eV": 3.88, "rms_fermi_velocity_1e5_m_per_s": 5.01, "resistivity_times_mean_free_path_1e-16_ohm_m2": 17.1, "lowest_plasma_frequency_eV": 3.7, "highest_plasma_frequency_eV": 4.21, "resistivity_times_mean_free_path_along_best_axis_1e-16_ohm_m2": 16.6, "resistivity_times_mean_free_path_along_worst_axis_1e-16_ohm_m2": 17.4}, "ground_state": {"method": "r²SCAN", "program": "dft", "energy_above_hull_meV_per_atom": 0, "magnetic_order": "none"}, "notes_on_the_results": {"notes": ["The plasma frequency is 3.70 eV in the ab plane and 4.21 along c, with a root mean square of 3.88. On their own k-mesh, these sums have 0.41 states per eV and atom at the Fermi level.", "The resistivity times λ is 17.4 × 10⁻¹⁶ Ω m² in the ab plane and 16.6 along c, with a harmonic mean of 17.1."]}, "run_times": {"this_property": ["r²SCAN single point with band energies, 2 runs (6 atoms, 484 k-points): 14 s (bands at 85 k-points) and 21 s (bands at 231 k-points) on 4 vCPUs (AMD EPYC).", "r²SCAN single point with band energies, 3 runs (6 atoms, 484 k-points): from 9 s (bands at 320 k-points) to 15 s (bands at 580 k-points) on 16 vCPUs (AMD EPYC), summing to 34 s.", "BoltzTraP2, band interpolation and Boltzmann transport, 3 runs (6 atoms): from 4 s (5 bands, 85 irreducible k-points) to 8 s (6 bands, 580 irreducible k-points) on 4 vCPUs (AMD EPYC), summing to 16 s.", "Together these used 12 vCPU-minutes."]}}